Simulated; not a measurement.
{"formula": "Ba3MgMo2O9", "space_group": "C2", "property": "phonon spectrum", "method": {"name": "harmonic phonons by finite displacements in r²SCAN+U", "program": "The DFT code for the forces and phonopy 4.13 for the interpolation, with our own scripts for the force constants and sums", "known_error": "In our tests of r²SCAN on magnetic insulators, mostly with a U, the highest optical frequency at Γ, without any longitudinal shift, was typically 1% from the measured one and at worst 35% (17 crystals), and the entropy, which lacks the spins' part, up to 22% too low (4)."}, "notes": ["The force constants are from frozen waves at 6 distinct wavevectors, on a superlattice that is at least 11 Å across.", "The LO–TO splitting is from Born charges and ε∞ found by perturbation theory with PBEsol+U, on the crystal as relaxed in PBEsol+U, with a U of 4.38 eV on Mo, so the longitudinal modes and the highest frequency are less sure than the rest.", "The sums over the modes are given whether or not the crystal survives to each temperature, and leave out anharmonicity, thermal expansion and the spins' part.", "An instability between the calculated wavevectors could be missed, as could a weak one to a uniform strain.", "The Debye temperature is that of a Debye spectrum with the same mean frequency, and can lie far from the usual one, which rests on the sound waves.", "The dispersion's lines are in the reciprocal axes of the conventional cell, and run from Γ up to the wave that doubles the primitive cell. A point with * is interpolated, which is least sure for the lowest branches, and can make a real mode imaginary. At ζ = 0 the longitudinal modes have their shift for that direction.", "Wavevectors q are in the reciprocal axes of the conventional cell.", "The remaining notes are on the crystal's structure and ground state.", "The gap in r²SCAN+U may be too narrow, but a U on Mo or W can also open a gap in a crystal that is really a metal.", "r²SCAN+U can choose the wrong magnetic order, or give one to a crystal that really has none.", "A U can give moments to a compound with one d electron that really has none, as it does the metal SrVO₃, and VO₂, whose ions really pair.", "With a U, an order of the d orbitals can distort a crystal far more than it really does."], "caution": "Some of these results are doubtful; see the notes after them.", "values": {"has_imaginary_modes": false, "highest_frequency_cm-1": 779, "optical_frequencies_at_gamma_cm-1": [104, 104, 105, 105, 112, 113, 142, 142, 151, 171, 171, 176, 186, 186, 192, 229, 267, 267, 272, 284, 290, 303, 309, 310, 321, 322, 329, 359, 362, 376, 385, 410, 415, 498, 531, 547, 564, 586, 604, 630, 746, 777], "frequencies_at_zone_boundary_cm-1": {"q = (0, 0, 1/2)": [64, 67, 77, 77, 101, 115, 120, 121, 122, 138, 144, 147, 152, 156, 162, 173, 179, 196, 225, 252, 292, 293, 300, 302, 303, 321, 322, 331, 333, 341, 342, 374, 379, 393, 431, 450, 484, 528, 551, 581, 599, 635, 689, 750, 779], "q = (1, 0, 0)": [83, 85, 89, 96, 99, 101, 101, 104, 121, 153, 158, 178, 178, 181, 194, 196, 220, 227, 252, 253, 263, 279, 282, 291, 301, 304, 313, 330, 339, 351, 356, 372, 382, 423, 427, 444, 509, 520, 522, 584, 613, 631, 687, 742, 764], "q = (1/2, 1/2, 0)": [85, 87, 89, 95, 96, 100, 102, 103, 120, 156, 168, 176, 181, 183, 191, 206, 224, 236, 242, 256, 273, 277, 292, 298, 305, 316, 324, 328, 337, 349, 364, 376, 387, 415, 426, 441, 477, 536, 546, 565, 591, 645, 733, 739, 745], "q = (1, 0, 1/2)": [90, 93, 96, 97, 101, 102, 104, 113, 138, 152, 154, 174, 175, 182, 197, 204, 223, 225, 228, 258, 266, 268, 277, 292, 298, 303, 315, 326, 327, 344, 365, 365, 372, 420, 426, 446, 476, 533, 573, 586, 611, 626, 666, 748, 764], "q = (1/2, 1/2, 1/2)": [90, 94, 95, 97, 99, 102, 104, 110, 144, 151, 154, 176, 181, 190, 194, 215, 220, 224, 234, 265, 275, 283, 289, 300, 303, 315, 316, 326, 333, 344, 358, 363, 379, 422, 428, 435, 494, 518, 550, 558, 602, 657, 719, 740, 745]}, "dispersion_cm-1": {"(ζ, 0, 0)": {"ζ = 0": [0, 0, 0, 104, 104, 105, 105, 112, 113, 142, 145, 162, 171, 173, 176, 186, 186, 198, 229, 267, 267, 277, 290, 299, 303, 309, 318, 322, 327, 358, 362, 376, 384, 407, 415, 435, 531, 547, 549, 566, 587, 630, 660, 750, 777], "ζ = 1/2*": [52, 55, 91, 95, 101, 104, 107, 110, 111, 146, 153, 163, 168, 179, 187, 195, 203, 222, 230, 261, 267, 281, 284, 291, 302, 309, 312, 321, 330, 357, 366, 375, 384, 415, 422, 439, 511, 527, 542, 584, 598, 631, 674, 745, 771], "ζ = 1": [83, 85, 89, 96, 99, 101, 101, 104, 121, 153, 158, 178, 178, 181, 194, 196, 220, 227, 252, 253, 263, 279, 282, 291, 301, 304, 313, 330, 339, 351, 356, 372, 382, 423, 427, 444, 509, 520, 522, 584, 613, 631, 687, 742, 764]}, "(0, ζ, 0)": {"ζ = 0": [0, 0, 0, 104, 104, 105, 105, 112, 113, 142, 151, 159, 171, 171, 177, 186, 187, 192, 245, 267, 272, 275, 284, 290, 305, 310, 321, 322, 329, 359, 362, 375, 385, 410, 412, 431, 498, 535, 564, 579, 586, 604, 708, 746, 777], "ζ = 1/2*": [78, 87, 91, 92, 95, 101, 105, 108, 119, 158, 170, 171, 186, 188, 198, 198, 216, 229, 249, 258, 265, 285, 285, 292, 312, 313, 324, 336, 337, 353, 364, 373, 382, 419, 425, 440, 490, 532, 541, 568, 582, 645, 735, 737, 749], "ζ = 1": [83, 85, 89, 96, 99, 101, 101, 104, 121, 153, 158, 178, 178, 181, 194, 196, 220, 227, 252, 253, 263, 279, 282, 291, 301, 304, 313, 330, 339, 351, 356, 372, 382, 423, 427, 444, 509, 520, 522, 584, 613, 631, 687, 742, 764]}, "(0, 0, ζ)": {"ζ = 0": [0, 0, 0, 104, 104, 105, 105, 112, 113, 142, 147, 167, 171, 171, 176, 186, 186, 192, 229, 267, 269, 284, 290, 290, 303, 309, 316, 322, 328, 359, 362, 376, 384, 410, 415, 435, 500, 531, 547, 580, 596, 630, 672, 754, 777], "ζ = 1/4*": [39, 40, 71, 93, 94, 104, 115, 118, 118, 146, 149, 152, 158, 160, 165, 180, 185, 211, 218, 259, 280, 289, 291, 298, 307, 313, 319, 324, 331, 352, 353, 378, 382, 395, 427, 443, 491, 531, 548, 580, 598, 633, 680, 752, 778], "ζ = 1/2": [64, 67, 77, 77, 101, 115, 120, 121, 122, 138, 144, 147, 152, 156, 162, 173, 179, 196, 225, 252, 292, 293, 300, 302, 303, 321, 322, 331, 333, 341, 342, 374, 379, 393, 431, 450, 484, 528, 551, 581, 599, 635, 689, 750, 779]}}, "density_of_states": {"bin_width_cm-1": 40, "percent_of_modes": [0, 2, 16, 5, 11, 7, 6, 12, 8, 6, 6, 1, 2, 4, 3, 3, 1, 1, 4, 1]}, "mean_frequency_cm-1": 313, "mean_frequency_by_element_cm-1": {"Ba": 110, "Mg": 299, "Mo": 260, "O": 394}, "debye_temperature_of_the_mean_frequency_K": 601, "widest_gap_cm-1": 26, "branch_groups": [{"branches": 36, "range_cm-1": [0, 450], "kinetic_energy_percent": {"O": 52, "Ba": 25, "Mo": 15}}, {"branches": 9, "range_cm-1": [476, 779], "kinetic_energy_percent": {"O": 92}}], "zero_point_energy_meV_per_atom": 58.2, "vibrational_free_energy_meV_per_atom": {"50 K": 58, "100 K": 56, "200 K": 45, "298 K": 26, "600 K": -69, "1000 K": -253}, "vibrational_entropy_J_per_K_mol_atoms": {"50 K": 1.5, "100 K": 5.8, "200 K": 14.8, "298 K": 22.2, "600 K": 37.7, "1000 K": 49.9}, "isochoric_heat_capacity_J_per_K_mol_atoms": {"50 K": 3.6, "100 K": 9.3, "200 K": 16.7, "298 K": 20.1, "600 K": 23.5, "1000 K": 24.4}, "isochoric_specific_heat_at_298_K_J_per_g_K": 0.391, "mean_on_site_force_constant_N_per_m": {"Ba": 114, "Mg": 136, "Mo": 505, "O": 175}, "rms_displacement_along_one_axis_at_298_K_Å": {"Ba": 0.076, "Mg": 0.073, "Mo": 0.055, "O": 0.082}, "rms_displacement_along_one_axis_at_0_K_Å": {"Ba": 0.035, "Mg": 0.05, "Mo": 0.03, "O": 0.058}, "rms_displacement_by_axis_at_298_K_Å": {"Ba": {"a": 0.075, "b": 0.076, "c": 0.075}, "Mg": {"a": 0.075, "b": 0.071, "c": 0.073}, "Mo": {"a": 0.056, "b": 0.055, "c": 0.055}, "O": {"a": 0.083, "b": 0.083, "c": 0.082}}}, "structure": {"cell": {"a": 10.031, "b": 5.716, "c": 7.052, "beta": 90.93}, "sites": [["Ba", "2a", 0, 0, 0], ["Ba", "4c", 0.1665, 0.4946, 0.3361], ["Mg", "2b", 0, 0.9993, 0.5], ["Mo", "4c", 0.1658, 0.4945, 0.8248], ["O", "2a", 0, 0.4987, 0], ["O", "4c", 0.0862, 0.2519, 0.6735], ["O", "4c", 0.0877, 0.736, 0.681], ["O", "4c", 0.1726, 0.9913, 0.3285], ["O", "4c", 0.247, 0.2735, 0.0012]], "relaxed_in": "r²SCAN+U (U = 2.7 eV on Mo)", "starting_structure": "a calculated one from the Alexandria database"}, "ground_state": {"method": "r²SCAN+U", "program": "dft", "energy_above_hull_meV_per_atom": 12, "magnetic_order": "antiferromagnetic"}, "notes_on_the_results": {"notes": ["The optical frequencies at Γ are without the shift of the longitudinal modes, which takes none above the highest.", "The zone's boundary is listed only where a wave doubles the cell. The softest mode there has 63% of its kinetic energy on Ba, 25% on Mo and 12% on O, and moves the atoms mostly along a. Ba moves furthest.", "The forces are those of its calculated antiferromagnetic order at 0 K.", "Its d or f orbitals are ordered, and how its modes split depends on which of their states the search found.", "The remaining notes are on the crystal's structure and ground state.", "The crystal's relaxation began in space group P-3m1 with 15 atoms in the primitive cell, and didn't keep that symmetry."]}, "run_times": {"this_property": ["r²SCAN+U single point, 215 runs (spin-polarised): from 40 s (30 atoms, 128 k-points) to 2.8 min (60 atoms, 64 k-points) on 16 vCPUs (AMD EPYC), summing to 6.5 h.", "PBEsol+U single point, 2 runs (30 atoms, 24 k-points, spin-polarised): 26 to 28 s each on 4 vCPUs (AMD EPYC).", "PBEsol+U single point (30 atoms, 128 k-points, spin-polarised): 42 s on 16 vCPUs (AMD EPYC).", "PBEsol+U search for the lowest filling of the orbitals (30 atoms, 8 k-points, spin-polarised, light settings): 2.2 min on 4 vCPUs (AMD EPYC).", "PBEsol+U relaxation, 2 runs (30 atoms, spin-polarised): 34 s (96 k-points, 2 steps) and 44 s (48 k-points, 10 steps) on 16 vCPUs (AMD EPYC).", "PBEsol+U single point with band energies, 3 runs (30 atoms, 96 k-points, spin-polarised): from 38 s (bands at 30 k-points) to 71 s (bands at 118 k-points) on 16 vCPUs (AMD EPYC), summing to 2.5 min.", "PBEsol+U DFPT permittivity and Born charges with their ground state (30 atoms, 96 k-points, further k-points of its own for the field's response, spin-polarised): 3.6 min on 16 vCPUs (AMD EPYC).", "phonopy, phonon spectrum and thermal properties from given force constants (15 atoms): 7 s on 4 vCPUs (AMD EPYC).", "phonopy, phonon density of states from given force constants (15 atoms): 4 s on 4 vCPUs (AMD EPYC).", "phonopy, phonon dispersion from given force constants (15 atoms): 2 s on 4 vCPUs (AMD EPYC).", "Together these used 106 vCPU-hours."]}}